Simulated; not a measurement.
{"material": "amorphous SiO₂/largely crystalline HfO₂ with an oxide layer of 75% Ga and 25% Be", "family": "dipole layers between amorphous silica and largely crystalline hafnia", "design": {"dopant": "Be", "codopant": "Ga", "share": 75}, "added_cations_1e14_per_cm2": {"Be": 1.81, "Ga": 5.44}, "method": "Learned potentials made this structure. NEP89 quenched the two films, and PET-MAD relaxed them, and then, with every mass set to 25 u, melted the middle of the stack at 5000 K, held it at 3200 K for 4.5 ps, cooled it to 1400 K in 9 ps and then to 100 K, and relaxed it. r²SCAN at 500 eV (PAW, Γ point, dipole correction) then relaxed it for up to 12 steps, towards 0.12 eV/Å. Atoms tagged 0 stayed where the potentials put them, and those tagged 2 moved as one body. The undoped stacks' and crystalline oxides' values were calculated beforehand in the DFT code, with the same PAW files. A threshold shift is the vacuum step of a blank, which is the same stack with a layer of HfO₂, less this stack's.", "check_against_measurements": "This method missed its check: for six elements, differences between mean shifts were 0.32 V off, where 0.25 was allowed and predicting no change gives 0.44. That supports a large change's direction, and not its size. The other quantities are unchecked. No measured shift was compared for Be. No measured shift was compared for Ga.", "limits": "There is no silicon channel, gate metal or fixed charge, and the layer was put at the interface by hand. The potentials have no explicit long-range electrostatics. PET-MAD's energies favour large dipoles more than r²SCAN's do, so it probably exaggerates differences between layers. The slab's free faces can set its gap. The melt's height is fixed by an assumed volume for each oxide, which the added thickness mostly repeats.", "note": "This is one small glass. Its step scatters from glass to glass by 0.6 to 1.2 V, depending on the layer, so only the mean of many is a prediction. A state's shares are as the DFT code divides it among the atoms, and another division would give other shares.", "zero_of_the_shifts": "The blank only adds HfO₂ to HfO₂, which should shift nothing, yet its vacuum step lies 0.26 ± 0.05 V from that of the stack with no layer, for an unknown cause. So the zero of these shifts is unsure by about that much, and those from the blank were mostly more negative than the measured ones.", "threshold_shift_of_all_cells_V": {"mean": 0.163, "standard_error": 0.08, "cells": 128, "mean_from_the_stack_with_no_layer": 0.428}, "r2SCAN": {"vacuum_step_hafnia_less_silica_eV": -1.584, "slab_gap_eV": 3.903, "highest_filled_state_shares": {"O": 0.95, "Si": 0.0, "Hf": 0.05, "Ga": 0.0, "Be": 0.0}, "lowest_empty_state_shares": {"O": 0.52, "Si": 0.03, "Hf": 0.18, "Ga": 0.25, "Be": 0.0}, "threshold_shift_V": -0.008, "largest_force_left_eV_per_angstrom": 0.084, "dopants": {"Be": {"effective_coordination_number": 2.95, "oxygen_bond_angstrom": 1.528, "share_of_its_oxygens_on_Si": 0.33, "share_of_its_oxygens_on_Hf": 0.83}, "Ga": {"effective_coordination_number": 4.08, "oxygen_bond_angstrom": 1.881, "share_of_its_oxygens_on_Si": 0.35, "share_of_its_oxygens_on_Hf": 0.6}}, "Si_O_Si_bridges": 42, "oxygens_on_one_Si": 12, "O_O_bonds": 0}, "structure_from_the_learned_potentials": {"cell_angstrom": [10.5, 10.5, 28.0], "elements": "O O O Si O Si O Si O O O Si Si O Si O Si O O Si O O O Si Si O O O Si Si O Si O Si O Si O Si O Si O O Si O Si O O O O Si O O O O O O O O O O Si O Si O Si O O O O O Si O O O O O Hf O Hf Hf Hf Hf O O O O Hf O O Hf O O Hf O O Hf O O Hf O O O Hf O O O O Hf O Hf Hf O O O Hf O Hf O Hf O Hf O O Hf O O O O O O O O O O Hf Hf O Hf O Hf O O Hf O Ga O Ga O O Ga Be O O O Ga O O O O Ga Be O Ga", "tags": "0001011001011100000101101101110001101010100110110100101011000011010100011111211122112121222222122211211121212212221112121112222121121121221221121111111111111111111", "positions_angstrom": [[5.747, 2.725, 7.433], [1.735, 3.892, 5.464], [0.318, 4.396, 7.611], [6.416, 2.914, 8.876], [6.294, 5.914, 7.293], [4.807, 3.408, 11.632], [1.563, 3.744, 9.783], [0.259, 4.372, 5.984], [9.318, 0.576, 5.203], [8.944, 10.056, 15.922], [5.131, 6.697, 5.197], [9.833, 8.428, 11.135], [0.692, 4.924, 9.076], [2.909, 0.007, 12.495], [8.843, 1.992, 5.863], [10.344, 5.91, 5.58], [7.461, 5.685, 8.395], [9.013, 8.357, 5.843], [1.593, 8.544, 7.567], [6.718, 7.889, 10.415], [6.5, 4.325, 5.242], [5.778, 8.867, 9.486], [10.17, 9.676, 12.17], [5.953, 2.95, 5.844], [1.613, 7.951, 9.068], [5.734, 7.512, 11.644], [3.918, 0.04, 8.43], [9.906, 5.156, 10.073], [10.107, 5.465, 11.678], [4.301, 8.954, 8.79], [9.634, 3.344, 5.373], [9.035, 6.769, 6.045], [1.346, 0.962, 8.235], [1.64, 3.394, 11.376], [5.241, 2.064, 12.574], [6.416, 5.857, 5.664], [0.362, 8.582, 9.886], [2.049, 9.017, 6.084], [7.176, 1.523, 9.089], [10.226, 0.905, 8.266], [7.019, 6.46, 9.712], [4.352, 7.884, 7.536], [3.193, 3.701, 6.193], [1.506, 6.331, 9.02], [5.366, 6.426, 12.79], [0.735, 9.336, 5.227], [3.05, 8.403, 9.706], [5.329, 4.827, 12.249], [9.304, 1.963, 7.432], [8.14, 1.167, 10.323], [8.743, 6.346, 7.617], [9.842, 10.011, 7.539], [0.957, 4.676, 12.136], [4.4, 3.028, 5.28], [8.255, 8.389, 10.734], [3.531, 5.275, 6.674], [5.389, 3.217, 10.125], [3.212, 3.325, 11.752], [7.236, 1.981, 5.528], [2.794, 10.474, 6.192], [9.833, 9.723, 5.939], [7.792, 6.409, 5.089], [1.498, 0.063, 15.502], [4.013, 6.841, 13.561], [3.943, 6.858, 6.3], [9.626, 0.823, 9.772], [7.516, 4.09, 8.712], [10.259, 7.045, 11.864], [2.828, 7.73, 5.486], [3.059, 2.506, 7.315], [2.815, 0.906, 7.544], [7.296, 0.201, 11.287], [9.429, 0.364, 18.917], [0.868, 2.057, 11.803], [6.639, 6.454, 13.772], [9.162, 7.971, 19.319], [0.516, 5.599, 22.48], [6.109, 4.509, 15.716], [8.939, 9.319, 17.768], [9.311, 4.094, 17.355], [2.267, 8.264, 21.376], [7.515, 5.6, 22.48], [9.29, 2.858, 19.182], [5.292, 5.695, 18.613], [7.516, 6.852, 20.897], [7.166, 10.434, 17.699], [9.265, 8.263, 21.378], [7.512, 4.747, 18.066], [7.513, 4.128, 21.092], [5.762, 3.012, 21.382], [0.514, 9.378, 21.093], [9.264, 4.452, 22.908], [7.516, 0.348, 22.486], [7.513, 1.602, 20.905], [5.954, 2.801, 19.274], [0.515, 0.347, 22.487], [5.77, 9.7, 22.908], [2.265, 4.45, 22.91], [5.633, 4.044, 17.573], [9.041, 5.301, 15.678], [7.518, 9.381, 21.089], [8.468, 2.232, 16.826], [7.27, 6.657, 18.795], [5.807, 8.05, 19.244], [5.76, 1.644, 22.859], [5.278, 0.609, 14.978], [2.263, 6.892, 22.848], [0.638, 7.011, 18.772], [5.765, 6.895, 22.85], [4.014, 5.6, 22.478], [2.923, 7.257, 15.173], [4.012, 4.127, 21.09], [9.263, 9.699, 22.911], [9.266, 1.642, 22.859], [3.965, 7.239, 18.668], [10.49, 7.958, 17.077], [7.492, 4.864, 14.44], [2.262, 1.64, 22.861], [7.583, 1.644, 18.752], [5.762, 4.454, 22.904], [0.52, 1.685, 18.603], [9.335, 7.881, 14.262], [6.023, 2.06, 16.921], [2.263, 3.01, 21.385], [0.515, 6.851, 20.895], [4.015, 6.852, 20.895], [2.267, 9.698, 22.906], [1.955, 5.642, 15.648], [9.267, 6.893, 22.852], [2.746, 1.12, 15.112], [2.267, 8.224, 19.274], [0.515, 1.6, 20.903], [2.293, 2.302, 19.305], [3.932, 0.509, 18.255], [9.263, 3.012, 21.384], [4.132, 1.437, 16.623], [4.012, 1.601, 20.903], [5.768, 8.264, 21.376], [9.916, 5.531, 18.498], [4.017, 0.347, 22.486], [4.02, 9.38, 21.092], [1.06, 0.49, 17.009], [7.327, 0.837, 15.804], [0.515, 4.127, 21.093], [7.05, 1.399, 12.66], [2.309, 5.808, 18.39], [1.135, 0.406, 12.488], [7.816, 7.575, 17.095], [7.65, 2.969, 13.687], [4.037, 0.815, 13.594], [3.53, 1.37, 19.424], [4.036, 7.508, 16.718], [2.035, 9.054, 15.282], [3.688, 3.401, 17.001], [2.168, 4.505, 17.066], [0.722, 3.327, 17.299], [7.826, 0.294, 13.9], [8.257, 2.476, 11.303], [8.879, 4.864, 12.558], [9.358, 9.671, 14.054], [8.499, 3.401, 12.433], [0.413, 0.342, 14.283], [9.255, 7.172, 15.88]]}, "structure_after_r2SCAN": {"cell_angstrom": [10.5, 10.5, 28.0], "elements": "O O O Si O Si O Si O O O Si Si O Si O Si O O Si O O O Si Si O O O Si Si O Si O Si O Si O Si O Si O O Si O Si O O O O Si O O O O O O O O O O Si O Si O Si O O O O O Si O O O O O Hf O Hf Hf Hf Hf O O O O Hf O O Hf O O Hf O O Hf O O Hf O O O Hf O O O O Hf O Hf Hf O O O Hf O Hf O Hf O Hf O O Hf O O O O O O O O O O Hf Hf O Hf O Hf O O Hf O Ga O Ga O O Ga Be O O O Ga O O O O Ga Be O Ga", "tags": "0001011001011100000101101101110001101010100110110100101011000011010100011111211122112121222222122211211121212212221112121112222121121121221221121111111111111111111", "positions_angstrom": [[5.747, 2.725, 7.433], [1.735, 3.892, 5.464], [0.318, 4.396, 7.611], [6.416, 2.918, 8.882], [6.294, 5.914, 7.293], [4.9, 3.485, 11.652], [1.63, 3.771, 9.777], [0.259, 4.372, 5.984], [9.318, 0.576, 5.203], [9.219, 10.143, 15.972], [5.131, 6.697, 5.197], [9.904, 8.52, 11.134], [0.738, 4.933, 9.064], [3.08, 0.144, 12.562], [8.843, 1.992, 5.863], [10.344, 5.91, 5.58], [7.461, 5.685, 8.395], [9.013, 8.357, 5.843], [1.593, 8.544, 7.567], [6.796, 7.941, 10.406], [6.5, 4.325, 5.242], [5.809, 8.877, 9.478], [10.316, 9.747, 12.185], [5.953, 2.95, 5.844], [1.649, 7.964, 9.067], [5.876, 7.573, 11.681], [3.918, 0.04, 8.43], [9.965, 5.177, 10.072], [10.212, 5.535, 11.655], [4.327, 8.959, 8.786], [9.634, 3.344, 5.373], [9.035, 6.769, 6.045], [1.346, 0.962, 8.235], [1.744, 3.468, 11.379], [5.368, 2.182, 12.627], [6.416, 5.857, 5.664], [0.42, 8.634, 9.877], [2.049, 9.017, 6.084], [7.173, 1.536, 9.146], [10.226, 0.905, 8.266], [7.082, 6.502, 9.708], [4.352, 7.884, 7.536], [3.193, 3.701, 6.193], [1.539, 6.346, 9.007], [5.552, 6.47, 12.825], [0.735, 9.336, 5.227], [3.085, 8.405, 9.709], [5.439, 4.908, 12.229], [9.304, 1.963, 7.432], [8.17, 1.232, 10.373], [8.743, 6.346, 7.617], [9.842, 10.011, 7.539], [1.088, 4.79, 12.1], [4.4, 3.028, 5.28], [8.324, 8.485, 10.713], [3.531, 5.275, 6.674], [5.402, 3.262, 10.12], [3.306, 3.414, 11.781], [7.236, 1.981, 5.528], [2.794, 10.474, 6.192], [9.833, 9.723, 5.939], [7.792, 6.409, 5.089], [1.747, 0.167, 15.57], [4.246, 6.901, 13.664], [3.943, 6.858, 6.3], [9.635, 0.85, 9.777], [7.516, 4.09, 8.712], [10.294, 7.117, 11.845], [2.828, 7.73, 5.486], [3.059, 2.506, 7.315], [2.815, 0.906, 7.544], [7.367, 0.283, 11.391], [9.76, 0.474, 19.025], [0.979, 2.14, 11.852], [6.86, 6.473, 13.764], [9.519, 8.081, 19.398], [0.87, 5.711, 22.571], [6.504, 4.611, 15.832], [9.323, 9.446, 17.831], [9.643, 4.194, 17.417], [2.621, 8.375, 21.466], [7.869, 5.712, 22.571], [9.64, 2.967, 19.258], [5.652, 5.822, 18.68], [7.871, 6.964, 20.988], [7.522, 10.531, 17.792], [9.619, 8.375, 21.469], [7.886, 4.876, 18.188], [7.868, 4.24, 21.183], [6.116, 3.124, 21.473], [0.869, 9.49, 21.184], [9.618, 4.564, 22.998], [7.871, 0.459, 22.577], [7.867, 1.713, 20.996], [6.317, 2.915, 19.363], [0.87, 0.458, 22.578], [6.124, 9.812, 22.999], [2.619, 4.561, 23.001], [6.006, 4.157, 17.681], [9.37, 5.389, 15.735], [7.872, 9.492, 21.18], [8.774, 2.336, 16.907], [7.615, 6.791, 18.884], [6.155, 8.176, 19.331], [6.114, 1.756, 22.95], [5.528, 0.765, 15.008], [2.618, 7.004, 22.939], [0.996, 7.122, 18.863], [6.119, 7.006, 22.941], [4.368, 5.711, 22.569], [3.201, 7.374, 15.285], [4.366, 4.238, 21.181], [9.617, 9.81, 23.002], [9.621, 1.754, 22.95], [4.317, 7.352, 18.755], [10.848, 8.056, 17.146], [7.809, 4.971, 14.484], [2.617, 1.751, 22.952], [7.934, 1.726, 18.847], [6.117, 4.566, 22.995], [0.856, 1.798, 18.704], [9.602, 7.955, 14.336], [6.317, 2.142, 17.007], [2.617, 3.121, 21.476], [0.869, 6.963, 20.986], [4.37, 6.964, 20.986], [2.622, 9.809, 22.996], [2.232, 5.777, 15.805], [9.622, 7.004, 22.943], [2.974, 1.257, 15.203], [2.618, 8.337, 19.361], [0.869, 1.711, 20.994], [2.635, 2.44, 19.393], [4.233, 0.668, 18.314], [9.617, 3.123, 21.475], [4.417, 1.598, 16.682], [4.366, 1.712, 20.994], [6.122, 8.375, 21.467], [10.354, 5.602, 18.528], [4.372, 0.458, 22.577], [4.374, 9.491, 21.183], [1.272, 0.559, 17.081], [7.611, 0.942, 15.891], [0.869, 4.238, 21.184], [7.174, 1.475, 12.777], [2.679, 5.905, 18.531], [1.299, 0.489, 12.524], [8.183, 7.684, 17.186], [7.821, 3.058, 13.741], [4.207, 0.942, 13.676], [3.874, 1.515, 19.511], [4.352, 7.604, 16.799], [2.343, 9.182, 15.364], [4.038, 3.561, 17.093], [2.487, 4.618, 17.203], [1.062, 3.401, 17.377], [8.079, 0.403, 13.972], [8.328, 2.567, 11.304], [9.028, 4.915, 12.573], [9.58, 9.742, 14.111], [8.592, 3.472, 12.438], [0.659, 0.394, 14.335], [9.608, 7.255, 15.961]]}, "run_times": ["melt and quench of 2 cells with the learned potential PET-MAD, 64 runs (163 atoms): 2,956 to 6,486 s each on 4 vCPUs (AMD EPYC).", "r²SCAN relaxation, 128 runs (163 atoms): 114 to 1,093 s each on 16 vCPUs (AMD EPYC, Intel Xeon).", "HSE06 single point, 4 runs (163 atoms): 380 to 1,127 s each on 16 vCPUs (AMD EPYC, Intel Xeon)."]}